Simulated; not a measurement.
{"formula": "Ca3Al2P4", "space_group": "C2/c", "property": "lattice thermal conductivity", "of": {"temperature_K": 300}, "method": {"name": "the phonons' Boltzmann equation with three-phonon, four-phonon and isotope scattering, and wave-like tunnelling between branches, on forces from r²SCAN", "program": "The DFT code, phono3py 4.13 and FourPhonon 1.3, with our own scripts for the force constants", "known_error": "In our test of r²SCAN near 300 K on 44 crystals that are bonded in three dimensions, it lay typically 13% above single crystals' measured values and 50% above polycrystals', and one in ten was off by a factor of 2."}, "notes": ["The crystal is taken as perfectly ordered, and any mixing of its elements on one kind of site, as in a solid solution, would usually lower the conductivity, and greatly if their masses differ widely.", "The conductivity is a mean over directions, for the perfect lattice as it is at 0 K, whether or not that survives to this temperature.", "The force constants were fitted to the forces in 78 randomly displaced supercells, with Born charges found by perturbation theory with r²SCAN.", "The strongest bonds set the cubic forces' share, which says little of a loosely held atom.", "The carriers' medians are weighted by the heat that each mode carries, and that of the free path needn't be the product of the other two. These medians follow whichever modes still carry the heat, so more scattering can raise them.", "Branches are counted from the lowest at each wavevector.", "The phonons' mesh has 350 wavevectors, and a listed mode's share of the heat is that of all its equivalent wavevectors together. The modes nearest Γ also stand for the longer waves that the mesh misses, so their shares, and those of the lowest frequencies, depend on the mesh. The four-phonon rates are sampled at random, so the lifetime and share of a mode that is scattered mostly that way can be far off.", "Tunnelling between branches is in the conductivity, and is left out of the shares of the heat and of the medians.", "The grains' walls are taken to scatter every phonon. The values by axis within one grain have the bulk crystal's tunnelling.", "An element's sites are numbered in the order in which the structure lists them.", "Wavevectors q are in the reciprocal axes of the conventional cell.", "The remaining notes are on the crystal's structure and ground state.", "The gap in r²SCAN is typically 20 to 30% too narrow, by our tests."], "structure": {"cell": {"a": 12.631, "b": 9.821, "c": 6.46, "beta": 90.39}, "sites": [["Ca", "4e", 0, 0.0986, 0.25], ["Ca", "8f", 0.1206, 0.3708, 0.972], ["Al", "8f", 0.2037, 0.124, 0.5892], ["P", "8f", 0.1136, 0.3281, 0.4765], ["P", "8f", 0.1558, 0.0859, 0.9359]], "relaxed_in": "r²SCAN", "starting_structure": "a calculated one from the Materials Project"}, "values": {"conductivity_W_per_m_K": 2.6, "conductivity_by_axis_W_per_m_K": {"a": 2.8, "b": 2.8, "c": 2.3}, "principal_conductivities_W_per_m_K": [2.2, 2.8, 2.9], "isotopically_pure_conductivity_W_per_m_K": 2.6, "conductivity_in_100_nm_grains_W_per_m_K": 1.9, "conductivity_by_axis_within_one_100_nm_grain_W_per_m_K": {"a": 1.9, "b": 2.1, "c": 1.8}, "frequency_below_which_heat_is_carried_in_100_nm_grains_cm-1": {"50%": 78, "90%": 223}, "percent_of_heat_by_the_lowest_three_branches_in_100_nm_grains": 53, "lattice_thermal_diffusivity_mm2_per_s": 1.6, "isochoric_heat_capacity_MJ_per_m3_K": 1.65, "heat_carriers": {"median_free_path_nm": 24, "median_speed_km_per_s": 3.6, "median_lifetime_ps": 6.1, "percent_of_heat_capacity_that_carries_half_the_heat": 0.51}, "frequency_below_which_heat_is_carried_cm-1": {"50%": 61, "90%": 201}, "percent_of_heat_by_frequency_cm-1": {"0 to 25": 9, "25 to 50": 29, "50 to 75": 23, "75 to 100": 7, "100 to 125": 6, "125 to 150": 8, "150 to 175": 4, "175 to 200": 3, "200 to 225": 3, "225 to 250": 2, "over 250": 5}, "percent_of_heat_by_branch": {"1": 18, "2": 30, "3": 18, "4": 2, "5": 1, "6": 1, "7 to 54": 30}, "modes_that_carry_the_most_heat": [{"branch": 1, "at": "q = (1/5, 0, 0)", "equivalent_wavevectors": 2, "frequency_cm-1": 21, "speed_km_per_s": 4.1, "lifetime_ps": 95, "percent_of_heat": 5.5}, {"branch": 2, "at": "q = (0, 1/5, 0)", "equivalent_wavevectors": 2, "frequency_cm-1": 30, "speed_km_per_s": 4.4, "lifetime_ps": 45, "percent_of_heat": 4.4}, {"branch": 2, "at": "q = (0, 0, 1/7)", "equivalent_wavevectors": 2, "frequency_cm-1": 28, "speed_km_per_s": 4.1, "lifetime_ps": 42, "percent_of_heat": 3.8}, {"branch": 3, "at": "q = (0, 1/5, 0)", "equivalent_wavevectors": 2, "frequency_cm-1": 51, "speed_km_per_s": 7.3, "lifetime_ps": 12, "percent_of_heat": 3.4}, {"branch": 2, "at": "q = (1/5, 0, 0)", "equivalent_wavevectors": 2, "frequency_cm-1": 22, "speed_km_per_s": 4.1, "lifetime_ps": 51, "percent_of_heat": 3.0}, {"branch": 3, "at": "q = (1/5, 1/5, 0)", "equivalent_wavevectors": 4, "frequency_cm-1": 61, "speed_km_per_s": 6.9, "lifetime_ps": 7.4, "percent_of_heat": 2.8}, {"branch": 3, "at": "q = (1/5, 0, 0)", "equivalent_wavevectors": 2, "frequency_cm-1": 36, "speed_km_per_s": 6.8, "lifetime_ps": 16, "percent_of_heat": 2.5}, {"branch": 2, "at": "q = (1/5, 1/5, 0)", "equivalent_wavevectors": 4, "frequency_cm-1": 38, "speed_km_per_s": 4.3, "lifetime_ps": 13, "percent_of_heat": 1.9}], "heat_capacity_weighted_anharmonic_linewidth_percent_of_frequency": 1.9, "cubic_forces_at_classical_thermal_displacements_percent_of_harmonic": 17, "four_phonon_percent_of_heat_carrying_phonons_scattering": 16, "tunnelling_percent_of_conductivity": 13}, "ground_state": {"method": "r²SCAN", "program": "dft", "energy_above_hull_meV_per_atom": 0, "magnetic_order": "none"}, "notes_on_the_results": {"notes": ["The direction of the lowest principal value lies 25° from the normal to a and b.", "The conductivity would be 22% higher without four-phonon scattering, and unchanged in the relaxation-time approximation.", "Our own correction for the longest sound waves, which phono3py's mesh samples poorly, gives 14% of the conductivity.", "Tunnelling isn't calculated again for the mean values without four-phonon scattering, with one isotope of each element and in grains, but is held at 0.33 W/(m K).", "By the fitted force constants, the lowest optical mode at Γ is 82 cm⁻¹, moving the atoms mostly along c, with 99% of its kinetic energy on Ca (96% on Ca2); and the lowest mode of the waves that double the cell, at q = (1/2, 1/2, 0), is 70 cm⁻¹, moving the atoms mostly along c, with 44% of its kinetic energy on Ca (27% on Ca2 and 17% on Ca1), 39% on P (22% on P2 and 17% on P1) and 17% on Al.", "A separate calculation of its harmonic spectrum, by frozen waves, found no imaginary mode at its own wavevectors."]}, "run_times": {"this_property": ["Drawing of randomly displaced supercells: 2 s on 4 vCPUs (AMD EPYC).", "r²SCAN single point, 82 runs: from 9 s (72 atoms, 4 k-points) to 43 s (90 atoms, 4 k-points) on 16 vCPUs, summing to 23 min.", "r²SCAN DFPT permittivity and Born charges with their ground state (18 atoms, 48 k-points, further k-points of its own for the field's response): 70 s on 16 vCPUs (AMD EPYC).", "phono3py and FourPhonon, phonon Boltzmann transport with three-phonon scattering and randomly sampled four-phonon processes, after a fit of force constants to given forces (18 atoms, 350 three-phonon q-points): 4.5 min on 16 vCPUs (AMD EPYC).", "Together these used 7.7 vCPU-hours."]}}